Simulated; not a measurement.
{"formula": "BaMg2Au3", "space_group": "Cmcm", "property": "relaxed structure and formation energy", "method": {"name": "r²SCAN", "program": "dft", "known_error": "On alloys and other crystals with few anions or none in our tests, it missed measured formation enthalpies by 0.05 eV per atom and volumes by 1.5% on average. Its competing phases and elements may have used any of our builds. Put on one zero, their energies agreed within 0.13 meV per atom in nine of ten, but about one magnetic run in fifty ended in another state."}, "notes": ["A learned potential took the relaxation's first steps, and DFT finished it. No distortion of lower symmetry was looked for, except any that an order of spins or orbitals brings, so the crystal may be unstable against one.", "The values with spin–orbit coupling rest on a further run, with no atom moved. All the others leave it out.", "The hull is built from a list of measured and predicted phases of these elements, in the same method. Most of those were relaxed by a learned potential and then loosely by DFT, which in a few left the potential's cell as it was.", "In our tests the cohesive energies of 22 transition metals missed by 0.4 eV per atom on average, and a compound carries its elements' errors in proportion.", "The states at the Fermi level are averaged over about 0.1 eV.", "A label such as Au1 counts that element's sites, in the structure's order.", "The formation energy is relative to bcc Ba, hcp Mg and fcc Au.", "Our list of phases has no other structure of this formula, so none was compared."], "structure": {"cell": {"a": 11.161, "b": 8.724, "c": 5.926}, "sites": [["Ba", "4c", 0, 0.1849, 0.25], ["Mg", "8e", 0.298, 0, 0], ["Au", "4c", 0, 0.5755, 0.25], ["Au", "8g", 0.188, 0.7851, 0.25]], "relaxed_in": "r²SCAN", "before_relaxation": {"source": "a calculated one from the Alexandria database", "space_group": "Cmcm", "cell": {"a": 11.412, "b": 8.654, "c": 6}, "sites": [["Ba", "4c", 0, 0.1808, 0.25], ["Mg", "8e", 0.3002, 0, 0], ["Au", "4c", 0, 0.5736, 0.25], ["Au", "8g", 0.1833, 0.7903, 0.25]]}}, "values": {"formation_energy_eV_per_atom": -0.666, "energy_above_hull_meV_per_atom": 23, "cohesive_energy_eV_per_atom": 3.29, "band_gap_eV": 0.0, "states_at_fermi_level_per_eV_per_atom": 0.43, "unenhanced_sommerfeld_coefficient_mJ_per_K2_per_mol_of_atoms": 1.0, "density_g_per_cm3": 8.94, "volume_Å3_per_atom": 24.04, "magnetic_order": "none", "formation_energy_with_spin_orbit_eV_per_atom": -0.669, "band_gap_with_spin_orbit_eV": 0.0, "states_at_fermi_level_with_spin_orbit_per_eV_per_atom": 0.41, "dimensions_of_bonding": 3, "is_polar": false, "nearest_neighbours_Å": {"Mg–Au": 2.69, "Ba–Au": 3.41}, "neighbours": {"Ba": "11 Au at 3.41 to 4.07 Å, 8 Mg (4 at 3.85 and 4 at 3.98 Å) and 2 Ba at 4.38 Å", "Mg": "6 Au (2 at 2.69, 2 at 2.78 and 2 at 2.90 Å), 2 Mg at 2.96 Å and 4 Ba (2 at 3.85 and 2 at 3.98 Å)", "Au1": "4 Mg at 2.78 Å, 4 Au (2 at 2.78 and 2 at 3.24 Å) and 3 Ba (1 at 3.41 and 2 at 3.63 Å)", "Au2": "4 Mg (2 at 2.69 and 2 at 2.90 Å), 3 Au (1 at 2.78 and 2 at 3.33 Å) and 4 Ba (1 at 3.59, 2 at 3.64 and 1 at 4.07 Å)"}, "lowest_mixture_of_other_formulas": [{"formula": "BaMgAu2", "space_group": "Pnma", "share_of_atoms": 0.667, "formation_energy_eV_per_atom": -0.728, "structure_is_by_analogy": true}, {"formula": "MgAu", "space_group": "Pm-3m", "share_of_atoms": 0.333, "formation_energy_eV_per_atom": -0.61, "structure_is_from": "the Materials Project"}], "energy_above_that_mixture_meV_per_atom": 23}, "notes_on_the_results": {"notes": ["The relaxed crystal is itself among the listed phases, one from Alexandria.", "No lower state came from starting with parallel spins."]}, "run_times": {"relaxation_and_ground_state": ["The learned potential PET-MAD, first guess at the structure, which DFT may not use (12 atoms): 13 s on 4 vCPUs (AMD EPYC).", "r²SCAN single point, 5 runs (12 atoms): from 17 s (120 k-points, light settings) to 33 s (120 k-points, spin-polarised, light settings) on 4 vCPUs, summing to 2.2 min.", "r²SCAN relaxation (12 atoms, 144 k-points, 5 steps): 12 s on 16 vCPUs (AMD EPYC).", "r²SCAN single point with band energies (12 atoms, 180 k-points, bands at 137 k-points): 14 s on 16 vCPUs (AMD EPYC).", "r²SCAN single point with density of states (12 atoms, 64 k-points, 512-point k-mesh for the density of states): 12 s on 16 vCPUs (AMD EPYC).", "r²SCAN+SOC single point with density of states (12 atoms, 64 k-points, 512-point k-mesh for the density of states): 38 s on 16 vCPUs (AMD EPYC).", "Together these used 30 vCPU-minutes."]}}